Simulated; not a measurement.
{"formula": "C5H4NBr3", "space_group": "C2/m", "property": "relaxed structure and formation energy", "method": {"name": "r²SCAN+rVV10", "program": "dft", "known_error": "On molecular and organic crystals with hydrogen in our tests, none with a Hubbard U, it put 14 formation energies 0.1 eV per atom below their measured enthalpies, and made volumes 5% too small, on average. Its competing phases and elements may have used any of our builds. Put on one zero, their energies agreed within 0.13 meV per atom in nine of ten, but about one magnetic run in fifty ended in another state."}, "notes": ["A learned potential took the relaxation's first steps, and DFT finished it. No distortion of lower symmetry was looked for, except any that an order of spins or orbitals brings, so the crystal may be unstable against one.", "The hull is built from a list of measured and predicted phases of these elements, in the same method. Most of those were relaxed by a learned potential and then loosely by DFT, which in a few left the potential's cell as it was.", "The formation energy leaves out zero-point energy, which matters with so much hydrogen, and in our tests those of compounds rich in N–H bonds lay 0.06 to 0.19 eV per atom below their measured enthalpies.", "The cohesive energy is relative to free atoms, and not to free molecules.", "An organic compound can lie far above the hull and still keep, since its bonds change only over high barriers.", "A label such as C1 counts that element's sites, in the structure's order.", "The formation energy is relative to graphite, H₂ molecules, N₂ molecules and solid Br₂.", "Our list of phases has no other structure of this formula, so none was compared.", "In a crystal of molecules, the gap in r²SCAN+rVV10 was typically 35 to 45% narrower than by G₀W₀ in our tests."], "structure": {"cell": {"a": 11.557, "b": 6.755, "c": 10.412, "beta": 93.87}, "sites": [["C", "4i", 0.0902, 0, 0.258], ["C", "4i", 0.1416, 0, 0.1419], ["C", "4i", 0.1587, 0, 0.3721], ["C", "4i", 0.2621, 0, 0.1434], ["C", "4i", 0.3285, 0, 0.2585], ["H", "4i", 0.0905, 0, 0.051], ["H", "4i", 0.1255, 0, 0.4667], ["H", "4i", 0.3213, 0, 0.4576], ["H", "4i", 0.4227, 0, 0.2678], ["N", "4i", 0.2737, 0, 0.3679], ["Br", "4i", 0.0722, 0, 0.7352], ["Br", "4i", 0.3335, 0, 0.9863], ["Br", "4i", 0.3606, 0, 0.6612]], "relaxed_in": "r²SCAN+rVV10", "before_relaxation": {"source": "a measured one from the Crystallography Open Database", "space_group": "C2/m", "cell": {"a": 11.627, "b": 6.837, "c": 10.434, "beta": 94.57}, "sites": [["C", "4i", 0.0901, 0, 0.2585], ["C", "4i", 0.1426, 0, 0.1439], ["C", "4i", 0.1582, 0, 0.3746], ["C", "4i", 0.2623, 0, 0.149], ["C", "4i", 0.3274, 0, 0.2649], ["H", "4i", 0.0978, 0, 0.0637], ["H", "4i", 0.1235, 0, 0.454], ["H", "4i", 0.318, 0, 0.447], ["H", "4i", 0.4093, 0, 0.2687], ["N", "4i", 0.2711, 0, 0.3728], ["Br", "4i", 0.0713, 0, 0.7385], ["Br", "4i", 0.3349, 0, 0.9943], ["Br", "4i", 0.3607, 0, 0.6648]]}}, "values": {"formation_energy_eV_per_atom": -0.039, "energy_above_hull_meV_per_atom": 248, "cohesive_energy_eV_per_atom": 4.43, "band_gap_eV": 2.44, "gap_is_direct": false, "least_direct_gap_eV": 2.53, "density_g_per_cm3": 2.6, "volume_Å3_per_atom": 15.6, "magnetic_order": "none", "dimensions_of_bonding": 0, "is_polar": false, "nearest_neighbours_Å": {"H–N": 1.05, "C–H": 1.08, "C–C": 1.38, "C–Br": 1.88, "H–Br": 2.14}, "neighbours": {"C1 and C4": "2 C at 1.38 to 1.39 Å (120 to 121° apart) and 1 Br at 1.88 Å", "C2": "1 H at 1.08 Å and 2 C at 1.38 and 1.39 Å (C–C–C 119°)", "C3 and C5": "1 H at 1.08 to 1.09 Å, 1 N at 1.33 to 1.34 Å and 1 C at 1.38 Å (N–C–C 118 to 119°)", "H1, H2 and H4": "1 C at 1.08 to 1.09 Å", "H3": "1 N at 1.05 Å, facing 1 Br at 2.14 Å (N–H···Br 161°)", "N": "1 H at 1.05 Å and 2 C at 1.33 and 1.34 Å (C–N–C 124°)", "Br1 and Br2": "1 C at 1.88 Å", "Br3": "1 H at 2.14 Å"}, "lowest_mixture_of_other_formulas": [{"formula": "NH4Br3", "space_group": "Pnma", "share_of_atoms": 0.615, "formation_energy_eV_per_atom": -0.467, "structure_is_by_analogy": true}, {"formula": "C", "share_of_atoms": 0.385}], "energy_above_that_mixture_meV_per_atom": 248}, "measured": ["Measured at 133 K: a = 11.627 Å, b = 6.837 Å, c = 10.434 Å and β = 94.57° (Jones and Lozano, Acta Crystallographica E, 2003; COD 2201826). The relaxed volume is 1.9% smaller. In the measured cell, the relaxed fractional coordinates put every atom but H within 0.09 Å of its measured place, and every H within 0.16 Å. A measured place of H is often rough, above all where it was found with X-rays, which hardly see H and put it too near the atom that it is bonded to.", "Measured: volume 15.90 Å³/atom (133 K, diffraction)."], "notes_on_the_results": {"notes": ["The strongest bonds, judged by their lengths, form separate C₅H₄NBr₂ groups and single Br atoms, and the shortest contact between those is H–Br at 2.14 Å. Between atoms other than H it is N–Br at 3.15 Å.", "No moments survive from a start with parallel spins.", "The band gap is indirect, from Γ to a point near k = (0.27, 0.4, −0.38). The least direct gap lies at Γ. Here k is in the reciprocal axes of the conventional cell."]}, "run_times": {"relaxation_and_ground_state": ["The learned potential PET-MAD, first guess at the structure, which DFT may not use (26 atoms): 21 s on 4 vCPUs (AMD EPYC).", "r²SCAN+rVV10 single point (26 atoms, 24 k-points, spin-polarised): 7 s on 16 vCPUs (AMD EPYC).", "r²SCAN+rVV10 relaxation, 2 runs (26 atoms): 10 s (96 k-points, 2 steps) and 17 s (24 k-points, 11 steps) on 16 vCPUs (AMD EPYC).", "r²SCAN+rVV10 single point with band energies, 3 runs (26 atoms, 24 k-points): from 7 s (bands at 28 k-points) to 10 s (bands at 43 k-points) on 16 vCPUs (AMD EPYC), summing to 24 s.", "Together these used 17 vCPU-minutes."]}}